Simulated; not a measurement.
{"formula": "NdCoH6", "space_group": "R-3m", "property": "effective masses", "method": {"name": "r²SCAN without spin–orbit coupling or phonons, as the bare bands' conductivity masses, averaged over each edge's carriers at 300 K", "program": "Our DFT code and BoltzTraP2 26.3.1"}, "notes": ["A carrier's mass is the harmonic mean over directions.", "The distance to the next band is the least at one k-point, among the states within 0.1 eV of the edge.", "Real 4f levels, which are left out, can lie within the gap, and then take the place of a band edge.", "Coordinates of k are in the reciprocal axes of the conventional cell.", "The remaining notes are on the crystal's structure and ground state.", "Nd is calculated as trivalent, with its 4f electrons held in the core, so their moment and levels are left out. Its PAW file is pslibrary's, regenerated with an added f projector that was set by agreement with VASP.", "The gap in r²SCAN is usually too narrow, but the 4f levels that are left out, above all Pr's and Tb's, can really lie inside a wide gap, and make the real one narrower still."], "caution": "Some of these results are doubtful; see the notes after them.", "values": {"electron_mass_mₑ": 0.67, "electron_masses_by_direction_mₑ": {"in the ab plane": 0.66, "along c": 0.69}, "electron_density_of_states_mass_mₑ": 2.2, "effective_density_of_conduction_states_at_300_K_per_cm3": 8.1e+19, "conduction_bottom_at": "zone-boundary point k = (0, 0.5, 1)", "distance_to_the_next_conduction_band_eV": 2.61, "hole_mass_mₑ": 7.8, "hole_masses_by_direction_mₑ": {"in the ab plane": 7.6, "along c": 8.2}, "hole_density_of_states_mass_mₑ": 27, "effective_density_of_valence_states_at_300_K_per_cm3": 3.4e+21, "valence_top_at": "near k = (0, 0.23, 0.83)", "distance_to_the_next_valence_band_eV": 0.07}, "structure": {"cell": {"a": 4.439, "c": 11.259}, "sites": [["Nd", "3a", 0, 0, 0], ["Co", "3b", 0, 0, 0.5], ["H", "18h", 0.1688, 0.8312, 0.2399]], "relaxed_in": "r²SCAN", "starting_structure": "a calculated one from the Alexandria database"}, "ground_state": {"method": "r²SCAN", "program": "our DFT code", "energy_above_hull_meV_per_atom": 0, "magnetic_order_without_4f_moments": "none"}, "notes_on_the_results": {"notes": ["HSE06 puts the valence top at Γ, so the holes' masses may differ from these."], "on_the_method": {"known_error": "We have no test on bands as narrow as its holes', whose masses depend strongly on the functional, and whose real carriers often hop as small polarons."}}, "run_times": {"this_property": ["Our DFT code, r²SCAN single point with band energies, 6 runs (8 atoms, 5×5×5 k-mesh): from 6 s (bands at 1 k-point) to 19 s (bands at 320 k-points) on 4 vCPUs (Intel Xeon), summing to 63 s.", "BoltzTraP2, band interpolation and Boltzmann transport (8 atoms, 4 bands, 621 irreducible k-points): 8 s on 4 vCPUs (AMD EPYC).", "Together these used 4.7 vCPU-minutes."]}}